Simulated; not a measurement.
{"formula": "Ca3Ga4Al7", "space_group": "C2/m", "property": "orbital make-up of the electronic states", "method": {"name": "r²SCAN, with Löwdin's projections of the states", "program": "our DFT code", "known_error": "In our tests on 61 crystals, our DFT code and VASP agreed within 0.05 eV on a centre and 1 point on a share nine times in ten, but another choice of orbitals often changes a share by 10 to 60% of itself, and typically moves a centre by 0.1 eV, or by 0.3 for an early metal's d and 0.7 for a metal's p."}, "notes": ["Our DFT code projects the states on free atoms' orbitals, made orthogonal by Löwdin's method, and our own script averages over energy, so counts and shares are approximate.", "A shell's centre is the mean energy of the middle 80% of its filled states, over all its element's atoms, and its marks are the means around their 10% and 90% points. Its count includes its share of the bonds, so a formally empty shell has one too.", "Energies are from the Fermi level, and states are counted down to −17 eV. A shell may have gaps between its marks, so its centre is a mean and needn't be a level. Weight in a distant band can pull a mark far out, and the centre too.", "Densities of states are of both spins, and are converged to about 5%, except beside narrow peaks and in dips. Those at the Fermi level are averaged over about 0.1 eV, so beside a steep edge they take in its tail.", "The rest of the states lies in shells that aren't named, such as most elements' outer s, or in no orbital, as between the atoms. Most metals' empty p shells aren't projected on, so their neighbours' counts and shares take in part of that weight.", "The empty d shell of Ca is projected on for the shares, and not for the counts.", "The d shell of Ca is wide enough to take in part of the neighbours' states, so its weight at the Fermi level can be too high."], "values": {"filled_shells": {"Ga 4s": {"electrons_per_atom": 1.1, "centre_eV": -6.87, "lower_mark_eV": -9.6, "upper_mark_eV": -2.2}, "Ga 4p": {"electrons_per_atom": 2.6, "centre_eV": -3.2, "lower_mark_eV": -7.0, "upper_mark_eV": -0.8}, "Al 3p": {"electrons_per_atom": 2.2, "centre_eV": -3.68, "lower_mark_eV": -8.3, "upper_mark_eV": -0.9}}, "states_at_the_fermi_level_per_eV_per_atom": 0.24, "mean_states_per_eV_per_atom_in_ranges_from_the_fermi_level": {"−1.5 to 0 eV": 0.33, "−0.3 to 0 eV": 0.27, "0 to 0.3 eV": 0.26, "0 to 1.5 eV": 0.38}, "shares_at_the_fermi_level_percent": {"Al 3p": 35, "Ga 4p": 22, "Ca 3d": 22, "Ga 4s": 3, "the rest": 18}, "states_at_the_fermi_level_per_eV_per_atom_of_its_element": {"Ca 3d": 0.24, "Ga 4s": 0.027, "Ga 4p": 0.19, "Al 3p": 0.17}}, "structure": {"cell": {"a": 15.983, "b": 4.226, "c": 9.923, "beta": 125.48}, "sites": [["Ca", "2a", 0, 0, 0], ["Ca", "4i", 0.3133, 0, 0.3101], ["Ga", "4i", 0.1269, 0, 0.8445], ["Ga", "4i", 0.3426, 0, 0.7277], ["Al", "2c", 0, 0, 0.5], ["Al", "4i", 0.1564, 0, 0.4293], ["Al", "4i", 0.3257, 0, 0.9734], ["Al", "4i", 0.4938, 0, 0.7023]], "relaxed_in": "r²SCAN", "starting_structure": "a calculated one from the Alexandria database"}, "ground_state": {"method": "r²SCAN", "program": "our DFT code", "energy_above_hull_meV_per_atom": 35, "magnetic_order": "none"}, "notes_on_the_results": {"notes": ["Within 1.5 eV of the Fermi level the density of states, per eV and atom and averaged over about 0.1 eV, is highest (0.53) at the upper end of that range. Within 1.5 eV of the Fermi level it is lowest (0.24) at +0.05 eV."]}, "run_times": {"this_property": ["Our DFT code, r²SCAN single point with density of states, 2 runs (14 atoms, 9×9×9 k-mesh, 17×17×17 k-mesh for the density of states): 1.9 to 2.1 min each on 16 vCPUs (AMD EPYC).", "Of these, the runs added for the analysis of the shells (methods run: r²SCAN) used 33 vCPU-minutes.", "Of these, the runs added for the analysis of the Fermi level (methods run: r²SCAN) used 31 vCPU-minutes.", "A calculation may also rest on runs that weren't added for it."]}}